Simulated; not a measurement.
{"formula": "Cs2In2(Te4O10)(TeO3)2", "space_group": "P-1", "property": "orbital make-up of the electronic states", "method": {"name": "r²SCAN, with Löwdin's projections of the states", "program": "our DFT code", "known_error": "In our tests on 61 crystals, our DFT code and VASP agreed within 0.05 eV on a centre and 1 point on a share nine times in ten, but another choice of orbitals often changes a share by 10 to 60% of itself, and typically moves a centre by 0.1 eV, or by 0.3 for an early metal's d and 0.7 for a metal's p."}, "notes": ["Our DFT code projects the states on free atoms' orbitals, made orthogonal by Löwdin's method, and our own script averages over energy, so counts and shares are approximate.", "A shell's centre is the mean energy of the middle 80% of its filled states, over all its element's atoms, and its marks are the means around their 10% and 90% points. Its count includes its share of the bonds, so a formally empty shell has one too.", "What a shell has below the lowest energy that is counted, as in the 2s bands of N, O and F, is left out, so its count can be short.", "Energies are from the valence-band top, and states are counted down to −12 eV, or −17 for Cs 5p, In 5s and Te 5s. A shell may have gaps between its marks, so its centre is a mean and needn't be a level. Weight in a distant band can pull a mark far out, and the centre too.", "The shares of the highest filled and the lowest empty state are means over any states that are degenerate with them. Those within 0.3 eV can differ, since a flatter band nearby can outweigh that state.", "The rest of the states lies in shells that aren't named, such as most elements' outer s, or in no orbital, as between the atoms. Most metals' empty p shells aren't projected on, so their neighbours' counts and shares take in part of that weight.", "The empty d shell of Cs isn't projected on, so the other atoms' shares take in part of that weight.", "These states are calculated without spin–orbit coupling, which would split Cs 5p, In 5p and Te 5p.", "The remaining notes are on the crystal's structure and ground state.", "The gap in r²SCAN is typically 20 to 30% too narrow, by our tests."], "values": {"filled_shells": {"Cs 5p": {"electrons_per_atom": 6.0, "centre_eV": -6.0, "lower_mark_eV": -6.2, "upper_mark_eV": -5.1}, "In 5s": {"electrons_per_atom": 0.5, "centre_eV": -5.24, "lower_mark_eV": -7.7, "upper_mark_eV": -2.7}, "In 5p": {"electrons_per_atom": 0.8, "centre_eV": -3.71, "lower_mark_eV": -6.2, "upper_mark_eV": -1.6}, "Te 5s": {"electrons_per_atom": 1.3, "centre_eV": -7.99, "lower_mark_eV": -10.5, "upper_mark_eV": -0.8}, "Te 5p": {"electrons_per_atom": 1.9, "centre_eV": -3.94, "lower_mark_eV": -5.9, "upper_mark_eV": -1.0}, "O 2p": {"electrons_per_atom": 5.0, "centre_eV": -2.28, "lower_mark_eV": -5.6, "upper_mark_eV": -0.6}}, "shares_within_0.3_eV_of_the_valence_band_top_percent": {"O 2p": 74, "Te 5p": 11, "Te 5s": 10, "the rest": 4}, "shares_within_0.3_eV_of_the_conduction_band_bottom_percent": {"Te 5p": 55, "O 2p": 24, "Te 5s": 3, "In 5s": 1, "In 5p": 1, "the rest": 16}, "shares_of_the_highest_filled_state_percent": {"O 2p": 73, "Te 5s": 12, "Te 5p": 11, "the rest": 3}, "shares_of_the_lowest_empty_state_percent": {"Te 5p": 54, "O 2p": 26, "Te 5s": 4, "In 5s": 1, "the rest": 15}}, "structure": {"cell": {"a": 5.831, "b": 7.849, "c": 11.349, "alpha": 79.27, "beta": 89.44, "gamma": 70.03}, "sites": [["Cs", "2i", 0.1743, 0.6128, 0.3385], ["In", "1a", 0, 0, 0], ["In", "1f", 0.5, 0, 0.5], ["Te", "2i", 0.0721, 0.8276, 0.6524], ["Te", "2i", 0.2191, 0.5136, 0.9206], ["Te", "2i", 0.4856, 0.0227, 0.1655], ["O", "2i", 0.1108, 0.4708, 0.1016], ["O", "2i", 0.1683, 0.222, 0.4278], ["O", "2i", 0.1724, 0.7611, 0.9194], ["O", "2i", 0.2278, 0.5778, 0.7341], ["O", "2i", 0.2413, 0.127, 0.9025], ["O", "2i", 0.2761, 0.8928, 0.1477], ["O", "2i", 0.2884, 0.8168, 0.5296], ["O", "2i", 0.4076, 0.0775, 0.6733]], "relaxed_in": "r²SCAN", "starting_structure": "a measured one from the Crystallography Open Database"}, "ground_state": {"method": "r²SCAN", "program": "our DFT code", "energy_above_hull_meV_per_atom": 0, "magnetic_order": "none"}, "notes_on_the_results": {"notes": ["The highest energy at which Cs 5p holds most of the states is −5.85 eV, with no empty range between that and the next filled states."]}, "run_times": {"this_property": ["Our DFT code, r²SCAN single point with density of states (26 atoms, 60 k-points, 400-point k-mesh for the density of states): 97 s on 16 vCPUs (AMD EPYC)."]}}